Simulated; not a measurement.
{"formula": "SrGe7N10", "space_group": "Pc", "property": "band gap under pressure", "method": {"name": "r²SCAN, from cells of slightly less and more volume with the shape and atoms relaxed, at 0 K", "program": "dft", "known_error": "In our tests of r²SCAN on nine mostly stiff crystals without moments, the gap's dE/d ln V was on average 1.0 eV from the measured one and its dE/dP 7 meV per GPa, though a soft crystal's error per GPa can be many times that."}, "notes": ["The remaining notes are on the crystal's structure and ground state.", "The gap in r²SCAN is typically 20 to 30% too narrow, by our tests."], "caution": "Some of these results are doubtful; see the notes after them.", "values": {"gap_slope_with_pressure_meV_per_GPa": null, "gap_slope_with_log_volume_eV": null, "least_direct_gap_slope_with_log_volume_eV": null, "hydrostatic_bulk_modulus_GPa": null}, "structure": {"cell": {"a": 7.207, "b": 7.114, "c": 10.16, "beta": 105.74}, "sites": [["Sr", "2a", -0.0073, 0.0272, -0.0067], ["Ge", "2a", 0.0631, 0.3737, 0.3221], ["Ge", "2a", 0.2481, 0.3642, 0.641], ["Ge", "2a", 0.3714, 0.0293, 0.3081], ["Ge", "2a", 0.428, 0.3696, 0.9458], ["Ge", "2a", 0.5663, 0.0281, 0.6181], ["Ge", "2a", 0.6172, 0.3782, 0.2503], ["Ge", "2a", 0.8031, 0.3935, 0.5598], ["N", "2a", 0.0265, 0.3742, 0.5], ["N", "2a", 0.1455, 0.1422, 0.2944], ["N", "2a", 0.2057, 0.4131, 0.8093], ["N", "2a", 0.3424, 0.1262, 0.6546], ["N", "2a", 0.4147, 0.4602, 0.1108], ["N", "2a", 0.4614, 0.1162, 0.9627], ["N", "2a", 0.5993, 0.1253, 0.2735], ["N", "2a", 0.6286, 0.5, 0.9096], ["N", "2a", 0.7745, 0.1562, 0.6116], ["N", "2a", 0.8336, 0.4165, 0.1908]], "relaxed_in": "r²SCAN", "starting_structure": "a calculated one from the Materials Project"}, "ground_state": {"method": "r²SCAN", "program": "dft", "energy_above_hull_meV_per_atom": 35, "band_gap_eV": 2.78, "magnetic_order": "none"}, "notes_on_the_results": {"notes": ["Under pressure the structure rearranges, with atoms moving by up to 0.12 Å, so the numbers that follow may be far off, and don't count as results. With 2% less and more volume (steps of 0.02 in ln V), and the shape and atoms relaxed, the pressure changes by +2.33 and −2.31 GPa, which is a bulk modulus of 116 GPa. Each 1% of volume changes a by 0.34%, b by 0.30% and c by 0.30%, and the angles too. The r²SCAN gap changes by +151 meV when squeezed and by −161 meV when stretched, so dE/d ln V is −7.79 eV and dE/dP is 67.2 meV per GPa. The least direct gap changes by +163 meV when squeezed and by −172 meV when stretched, so its dE/d ln V is −8.39 eV and its dE/dP is 72.3 meV per GPa.", "Its elastic constants didn't settle whether the structure is mechanically stable, and these results are for it with its symmetry kept."]}, "run_times": {"this_property": ["r²SCAN relaxation in a fixed cell, 7 runs (36 atoms, 80 k-points): from 39 s (2 steps) to 3.8 min (6 steps) on 16 vCPUs, summing to 13 min.", "r²SCAN single point with band energies, 3 runs (36 atoms, 24 k-points): from 20 s (bands at 28 k-points) to 32 s (bands at 42 k-points) on 16 vCPUs, summing to 80 s.", "Together these used 3.7 vCPU-hours."]}}